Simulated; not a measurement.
{"series": "Grain boundaries in Sn (β-tin): symmetric tilt about [010]", "what_changes": "the tilt angle, which is 0° on (001)", "about": "These values are gathered from the members' own records, and the series may have further members that aren't given here. A pair of members is compared in the methods that have both. The methods disagree on it if two put it in opposite orders, each by more than any stated margin, and it's otherwise too close to tell if one is within that margin. Signs are counted likewise. A percentage is null where the mean size is within the margin. Agreement between methods doesn't show that they're right.", "quantities": [{"quantity": "the boundary's energy, in J/m²", "methods_and_checks": ["DFT at 0 K in the DFT code, on the lowest form that a search with potentials found, but for any that was set aside. r²SCAN relaxed it, and PBEsol and RPBE are single points, scaled to their own bulk volumes. The parted faces keep the boundary's repeat, with no larger reconstruction, and may keep part of the boundary. This sort missed its lab check, of clean boundaries in metals. The median of three of our higher-energy boundaries stood for a polycrystal. The energies were measured hot, and ours are at 0 K. Works of separation are unchecked."], "members": [{"member": "21°, (103)[010] symmetric tilt boundary", "note": "In our r²SCAN single points α-tin lies about 0.12 eV an atom below β-tin, and the simple hexagonal form only 0.006 above, so open or wide cores may be favoured. The grains are distorted even in their middles (an atom's neighbours lie up to 0.13 Å from their places), so the two boundaries interact. ", "r²SCAN": 0.193, "PBEsol": 0.268, "RPBE": 0.156}, {"member": "30°, (102)[010] symmetric tilt boundary", "note": "In our r²SCAN single points α-tin lies about 0.12 eV an atom below β-tin, and the simple hexagonal form only 0.006 above, so open or wide cores may be favoured. Few or none of the search's random starts led straight to this form, so a lower one may well exist. The grains are distorted even in their middles (an atom's neighbours lie up to 0.18 Å from their places), so the two boundaries interact. ", "r²SCAN": 0.225, "PBEsol": 0.297, "RPBE": 0.184}, {"member": "57°, (101)[010] symmetric tilt boundary", "note": "In our r²SCAN single points α-tin lies about 0.12 eV an atom below β-tin, and the simple hexagonal form only 0.006 above, so open or wide cores may be favoured. With all its atoms free, the cleaved cell's thin grains or its second boundary changed, and r²SCAN's work of separation was 0.80 J/m². So the half of it around that boundary was held, which can leave the work a few per cent high. The grains are distorted even in their middles (an atom's neighbours lie up to 0.16 Å from their places), so the two boundaries interact. ", "r²SCAN": 0.081, "PBEsol": 0.089, "RPBE": 0.055}, {"member": "84°, (503)[010] symmetric tilt boundary", "note": "In our r²SCAN single points α-tin lies about 0.12 eV an atom below β-tin, and the simple hexagonal form only 0.006 above, so open or wide cores may be favoured. With all its atoms free, the cleaved cell's thin grains or its second boundary changed, and r²SCAN's work of separation was 0.73 J/m². So the half of it around that boundary was held, which can leave the work a few per cent high. The grains are distorted even in their middles (an atom's neighbours lie up to 0.16 Å from their places), so the two boundaries interact. 55% of the cell's atoms fit neither grain, so this is a wide layer, perhaps of another phase, whose energy needn't be a sharp boundary's and may depend on the cell.", "r²SCAN": 0.214, "PBEsol": 0.234, "RPBE": 0.161}, {"member": "95°, (201)[010] symmetric tilt boundary", "note": "In our r²SCAN single points α-tin lies about 0.12 eV an atom below β-tin, and the simple hexagonal form only 0.006 above, so open or wide cores may be favoured. Few or none of the search's random starts led straight to this form, so a lower one may well exist. With all its atoms free, the cleaved cell's thin grains or its second boundary changed, and r²SCAN's work of separation was 0.86 J/m². So the half of it around that boundary was held, which can leave the work a few per cent high. The grains are distorted even in their middles (an atom's neighbours lie up to 0.20 Å from their places), so the two boundaries interact. 54% of the cell's atoms fit neither grain, so this is a wide layer, perhaps of another phase, whose energy needn't be a sharp boundary's and may depend on the cell.", "r²SCAN": 0.173, "PBEsol": 0.22, "RPBE": 0.145}, {"member": "117°, (301)[010] symmetric tilt boundary", "note": "In our r²SCAN single points α-tin lies about 0.12 eV an atom below β-tin, and the simple hexagonal form only 0.006 above, so open or wide cores may be favoured. With all its atoms free, the cleaved cell's thin grains or its second boundary changed, and r²SCAN's work of separation was 0.79 J/m². So the half of it around that boundary was held, which can leave the work a few per cent high. The grains are distorted even in their middles (an atom's neighbours lie up to 0.14 Å from their places), so the two boundaries interact. ", "r²SCAN": 0.086, "PBEsol": 0.084, "RPBE": 0.061}, {"member": "140°, (501)[010] symmetric tilt boundary", "note": "In our r²SCAN single points α-tin lies about 0.12 eV an atom below β-tin, and the simple hexagonal form only 0.006 above, so open or wide cores may be favoured. Few or none of the search's random starts led straight to this form, so a lower one may well exist. The grains are distorted even in their middles (an atom's neighbours lie up to 0.16 Å from their places), so the two boundaries interact. ", "r²SCAN": 0.186, "PBEsol": 0.21, "RPBE": 0.143}, {"member": "151°, (701)[010] symmetric tilt boundary", "note": "In our r²SCAN single points α-tin lies about 0.12 eV an atom below β-tin, and the simple hexagonal form only 0.006 above, so open or wide cores may be favoured. The grains are distorted even in their middles (an atom's neighbours lie up to 0.14 Å from their places), so the two boundaries interact. 58% of the cell's atoms fit neither grain, so this is a wide layer, perhaps of another phase, whose energy needn't be a sharp boundary's and may depend on the cell.", "r²SCAN": 0.223, "PBEsol": 0.269, "RPBE": 0.183}], "agreement": {"margin": 0.02, "all methods": {"on_each_member's_sign": {"agree": 8, "disagree": 0}, "on_each_pair's_order": {"agree": 17, "disagree": 1, "too_close_to_tell": 10}}, "PBEsol against r²SCAN": {"on_each_member's_sign": {"agree": 8, "disagree": 0}, "on_each_pair's_order": {"agree": 18, "disagree": 1, "too_close_to_tell": 9}, "mean_difference": 0.0363, "mean_absolute_difference_as_percent_of_the_mean_size": 21.3, "mean_absolute_difference_in_changes_between_members_as_percent_of_their_mean_size": 52.8}, "RPBE against r²SCAN": {"on_each_member's_sign": {"agree": 8, "disagree": 0}, "on_each_pair's_order": {"agree": 18, "disagree": 0, "too_close_to_tell": 10}, "mean_difference": -0.0366, "mean_absolute_difference_as_percent_of_the_mean_size": 21.2, "mean_absolute_difference_in_changes_between_members_as_percent_of_their_mean_size": 17.7}}}, {"quantity": "the work of separation, in J/m²", "methods_and_checks": ["DFT at 0 K in the DFT code, on the lowest form that a search with potentials found, but for any that was set aside. r²SCAN relaxed it, and PBEsol and RPBE are single points, scaled to their own bulk volumes. The parted faces keep the boundary's repeat, with no larger reconstruction, and may keep part of the boundary. This sort missed its lab check, of clean boundaries in metals. The median of three of our higher-energy boundaries stood for a polycrystal. The energies were measured hot, and ours are at 0 K. Works of separation are unchecked."], "members": [{"member": "21°, (103)[010] symmetric tilt boundary", "note": "In our r²SCAN single points α-tin lies about 0.12 eV an atom below β-tin, and the simple hexagonal form only 0.006 above, so open or wide cores may be favoured. The grains are distorted even in their middles (an atom's neighbours lie up to 0.13 Å from their places), so the two boundaries interact. ", "r²SCAN": 0.72, "PBEsol": 0.84, "RPBE": 0.41}, {"member": "30°, (102)[010] symmetric tilt boundary", "note": "In our r²SCAN single points α-tin lies about 0.12 eV an atom below β-tin, and the simple hexagonal form only 0.006 above, so open or wide cores may be favoured. Few or none of the search's random starts led straight to this form, so a lower one may well exist. The grains are distorted even in their middles (an atom's neighbours lie up to 0.18 Å from their places), so the two boundaries interact. ", "r²SCAN": 0.69, "PBEsol": 0.8, "RPBE": 0.39}, {"member": "57°, (101)[010] symmetric tilt boundary", "note": "In our r²SCAN single points α-tin lies about 0.12 eV an atom below β-tin, and the simple hexagonal form only 0.006 above, so open or wide cores may be favoured. With all its atoms free, the cleaved cell's thin grains or its second boundary changed, and r²SCAN's work of separation was 0.80 J/m². So the half of it around that boundary was held, which can leave the work a few per cent high. The grains are distorted even in their middles (an atom's neighbours lie up to 0.16 Å from their places), so the two boundaries interact. ", "r²SCAN": 0.84, "PBEsol": 1.0, "RPBE": 0.55}, {"member": "84°, (503)[010] symmetric tilt boundary", "note": "In our r²SCAN single points α-tin lies about 0.12 eV an atom below β-tin, and the simple hexagonal form only 0.006 above, so open or wide cores may be favoured. With all its atoms free, the cleaved cell's thin grains or its second boundary changed, and r²SCAN's work of separation was 0.73 J/m². So the half of it around that boundary was held, which can leave the work a few per cent high. The grains are distorted even in their middles (an atom's neighbours lie up to 0.16 Å from their places), so the two boundaries interact. 55% of the cell's atoms fit neither grain, so this is a wide layer, perhaps of another phase, whose energy needn't be a sharp boundary's and may depend on the cell.", "r²SCAN": 0.74, "PBEsol": 0.89, "RPBE": 0.44}, {"member": "95°, (201)[010] symmetric tilt boundary", "note": "In our r²SCAN single points α-tin lies about 0.12 eV an atom below β-tin, and the simple hexagonal form only 0.006 above, so open or wide cores may be favoured. Few or none of the search's random starts led straight to this form, so a lower one may well exist. With all its atoms free, the cleaved cell's thin grains or its second boundary changed, and r²SCAN's work of separation was 0.86 J/m². So the half of it around that boundary was held, which can leave the work a few per cent high. The grains are distorted even in their middles (an atom's neighbours lie up to 0.20 Å from their places), so the two boundaries interact. 54% of the cell's atoms fit neither grain, so this is a wide layer, perhaps of another phase, whose energy needn't be a sharp boundary's and may depend on the cell.", "r²SCAN": 0.89, "PBEsol": 1.0, "RPBE": 0.51}, {"member": "117°, (301)[010] symmetric tilt boundary", "note": "In our r²SCAN single points α-tin lies about 0.12 eV an atom below β-tin, and the simple hexagonal form only 0.006 above, so open or wide cores may be favoured. With all its atoms free, the cleaved cell's thin grains or its second boundary changed, and r²SCAN's work of separation was 0.79 J/m². So the half of it around that boundary was held, which can leave the work a few per cent high. The grains are distorted even in their middles (an atom's neighbours lie up to 0.14 Å from their places), so the two boundaries interact. ", "r²SCAN": 0.86, "PBEsol": 1.03, "RPBE": 0.54}, {"member": "140°, (501)[010] symmetric tilt boundary", "note": "In our r²SCAN single points α-tin lies about 0.12 eV an atom below β-tin, and the simple hexagonal form only 0.006 above, so open or wide cores may be favoured. Few or none of the search's random starts led straight to this form, so a lower one may well exist. The grains are distorted even in their middles (an atom's neighbours lie up to 0.16 Å from their places), so the two boundaries interact. ", "r²SCAN": 0.78, "PBEsol": 0.94, "RPBE": 0.46}, {"member": "151°, (701)[010] symmetric tilt boundary", "note": "In our r²SCAN single points α-tin lies about 0.12 eV an atom below β-tin, and the simple hexagonal form only 0.006 above, so open or wide cores may be favoured. The grains are distorted even in their middles (an atom's neighbours lie up to 0.14 Å from their places), so the two boundaries interact. 58% of the cell's atoms fit neither grain, so this is a wide layer, perhaps of another phase, whose energy needn't be a sharp boundary's and may depend on the cell.", "r²SCAN": 0.71, "PBEsol": 0.8, "RPBE": 0.38}], "agreement": {"margin": 0.04, "all methods": {"on_each_member's_sign": {"agree": 8, "disagree": 0}, "on_each_pair's_order": {"agree": 19, "disagree": 0, "too_close_to_tell": 9}}, "PBEsol against r²SCAN": {"on_each_member's_sign": {"agree": 8, "disagree": 0}, "on_each_pair's_order": {"agree": 19, "disagree": 0, "too_close_to_tell": 9}, "mean_difference": 0.134, "mean_absolute_difference_as_percent_of_the_mean_size": 17.2, "mean_absolute_difference_in_changes_between_members_as_percent_of_their_mean_size": 38.8}, "RPBE against r²SCAN": {"on_each_member's_sign": {"agree": 8, "disagree": 0}, "on_each_pair's_order": {"agree": 19, "disagree": 0, "too_close_to_tell": 9}, "mean_difference": -0.319, "mean_absolute_difference_as_percent_of_the_mean_size": 40.9, "mean_absolute_difference_in_changes_between_members_as_percent_of_their_mean_size": 33.3}}}, {"quantity": "the excess volume, in Å³/Å²", "methods_and_checks": ["DFT at 0 K in the DFT code, on the lowest form that a search with potentials found, but for any that was set aside. r²SCAN relaxed it, and PBEsol and RPBE are single points, scaled to their own bulk volumes. The parted faces keep the boundary's repeat, with no larger reconstruction, and may keep part of the boundary. This sort missed its lab check, of clean boundaries in metals. The median of three of our higher-energy boundaries stood for a polycrystal. The energies were measured hot, and ours are at 0 K. Works of separation are unchecked."], "members": [{"member": "21°, (103)[010] symmetric tilt boundary", "note": "In our r²SCAN single points α-tin lies about 0.12 eV an atom below β-tin, and the simple hexagonal form only 0.006 above, so open or wide cores may be favoured. The grains are distorted even in their middles (an atom's neighbours lie up to 0.13 Å from their places), so the two boundaries interact. ", "r²SCAN": 0.41}, {"member": "30°, (102)[010] symmetric tilt boundary", "note": "In our r²SCAN single points α-tin lies about 0.12 eV an atom below β-tin, and the simple hexagonal form only 0.006 above, so open or wide cores may be favoured. Few or none of the search's random starts led straight to this form, so a lower one may well exist. The grains are distorted even in their middles (an atom's neighbours lie up to 0.18 Å from their places), so the two boundaries interact. ", "r²SCAN": 0.38}, {"member": "57°, (101)[010] symmetric tilt boundary", "note": "In our r²SCAN single points α-tin lies about 0.12 eV an atom below β-tin, and the simple hexagonal form only 0.006 above, so open or wide cores may be favoured. With all its atoms free, the cleaved cell's thin grains or its second boundary changed, and r²SCAN's work of separation was 0.80 J/m². So the half of it around that boundary was held, which can leave the work a few per cent high. The grains are distorted even in their middles (an atom's neighbours lie up to 0.16 Å from their places), so the two boundaries interact. ", "r²SCAN": -0.05}, {"member": "84°, (503)[010] symmetric tilt boundary", "note": "In our r²SCAN single points α-tin lies about 0.12 eV an atom below β-tin, and the simple hexagonal form only 0.006 above, so open or wide cores may be favoured. With all its atoms free, the cleaved cell's thin grains or its second boundary changed, and r²SCAN's work of separation was 0.73 J/m². So the half of it around that boundary was held, which can leave the work a few per cent high. The grains are distorted even in their middles (an atom's neighbours lie up to 0.16 Å from their places), so the two boundaries interact. 55% of the cell's atoms fit neither grain, so this is a wide layer, perhaps of another phase, whose energy needn't be a sharp boundary's and may depend on the cell.", "r²SCAN": 0.09}, {"member": "95°, (201)[010] symmetric tilt boundary", "note": "In our r²SCAN single points α-tin lies about 0.12 eV an atom below β-tin, and the simple hexagonal form only 0.006 above, so open or wide cores may be favoured. Few or none of the search's random starts led straight to this form, so a lower one may well exist. With all its atoms free, the cleaved cell's thin grains or its second boundary changed, and r²SCAN's work of separation was 0.86 J/m². So the half of it around that boundary was held, which can leave the work a few per cent high. The grains are distorted even in their middles (an atom's neighbours lie up to 0.20 Å from their places), so the two boundaries interact. 54% of the cell's atoms fit neither grain, so this is a wide layer, perhaps of another phase, whose energy needn't be a sharp boundary's and may depend on the cell.", "r²SCAN": 0.21}, {"member": "117°, (301)[010] symmetric tilt boundary", "note": "In our r²SCAN single points α-tin lies about 0.12 eV an atom below β-tin, and the simple hexagonal form only 0.006 above, so open or wide cores may be favoured. With all its atoms free, the cleaved cell's thin grains or its second boundary changed, and r²SCAN's work of separation was 0.79 J/m². So the half of it around that boundary was held, which can leave the work a few per cent high. The grains are distorted even in their middles (an atom's neighbours lie up to 0.14 Å from their places), so the two boundaries interact. ", "r²SCAN": -0.2}, {"member": "140°, (501)[010] symmetric tilt boundary", "note": "In our r²SCAN single points α-tin lies about 0.12 eV an atom below β-tin, and the simple hexagonal form only 0.006 above, so open or wide cores may be favoured. Few or none of the search's random starts led straight to this form, so a lower one may well exist. The grains are distorted even in their middles (an atom's neighbours lie up to 0.16 Å from their places), so the two boundaries interact. ", "r²SCAN": 0.05}, {"member": "151°, (701)[010] symmetric tilt boundary", "note": "In our r²SCAN single points α-tin lies about 0.12 eV an atom below β-tin, and the simple hexagonal form only 0.006 above, so open or wide cores may be favoured. The grains are distorted even in their middles (an atom's neighbours lie up to 0.14 Å from their places), so the two boundaries interact. 58% of the cell's atoms fit neither grain, so this is a wide layer, perhaps of another phase, whose energy needn't be a sharp boundary's and may depend on the cell.", "r²SCAN": 0.14}]}]}